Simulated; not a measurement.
{"formula": "ScMg2Pt2", "space_group": "Pmmn", "property": "Bader charges", "method": {"name": "r²SCAN, with Bader's analysis of the density", "program": "our DFT code", "known_error": "In our tests on over 100 crystals, our DFT code's and VASP's mean charges of an element differed by 0.01 e in the median, and by about 0.3 e at most, in perchlorates, where our DFT code's match a calculation with all the electrons."}, "notes": ["Sites are numbered by element in the order of the structure's list, and are given only where an element's atoms differ by 0.05 e or more.", "A Bader charge is not an oxidation state: in a salt it's usually smaller, and in an alloy it also counts how the atoms share the space.", "Our own script averages the atoms' charges, and gives any maximum of the density on a bond between two like atoms of a non-metal or metalloid to those atoms.", "Electrons between the atoms, as in an electride, count as an atom's unless the density has a maximum there.", "The values leave out spin–orbit coupling."], "values": {"mean_charges_e": {"Sc": 1.65, "Mg": 1.53, "Pt": -2.36}, "charges_of_unlike_sites_e": {"Mg1": 1.5, "Mg2": 1.56, "Pt1": -1.84, "Pt2": -2.87}, "mean_basin_volumes_Å3": {"Sc": 11.1, "Mg": 6.7, "Pt": 35.8}}, "structure": {"origin_choice": 2, "cell": {"a": 4.475, "b": 4.485, "c": 9.563}, "sites": [["Sc", "2a", 0.25, 0.25, 0.1712], ["Mg", "2a", 0.25, 0.25, 0.5079], ["Mg", "2a", 0.25, 0.25, 0.8281], ["Pt", "2b", 0.25, 0.75, 0.0068], ["Pt", "2b", 0.25, 0.75, 0.6651]], "relaxed_in": "r²SCAN", "starting_structure": "a calculated one from the Alexandria database"}, "ground_state": {"method": "r²SCAN", "program": "our DFT code", "energy_above_hull_meV_per_atom": 77, "magnetic_order": "none"}, "run_times": {"this_property": ["Our DFT code, r²SCAN single point with Bader charges (10 atoms, 486 k-points): 34 s on 4 vCPUs (AMD EPYC)."]}}